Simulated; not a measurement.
{"formula": "Cs2Sr2BiAs", "space_group": "P4mm", "property": "orbital make-up of the electronic states", "method": {"name": "r²SCAN+rVV10, with Löwdin's projections of the states", "program": "our DFT code", "known_error": "In our tests on 61 crystals, our DFT code and VASP agreed within 0.05 eV on a centre and 1 point on a share nine times in ten, but another choice of orbitals often changes a share by 10 to 60% of itself, and typically moves a centre by 0.1 eV, or by 0.3 for an early metal's d and 0.7 for a metal's p."}, "notes": ["Our DFT code projects the states on free atoms' orbitals, made orthogonal by Löwdin's method, and our own script averages over energy, so counts and shares are approximate.", "A shell's centre is the mean energy of the middle 80% of its filled states, over all its element's atoms, and its marks are the means around their 10% and 90% points. Its count includes its share of the bonds, so a formally empty shell has one too.", "Energies are from the valence-band top, and states are counted down to −17 eV. A shell may have gaps between its marks, so its centre is a mean and needn't be a level. Weight in a distant band can pull a mark far out, and the centre too.", "The shares of the highest filled and the lowest empty state are means over any states that are degenerate with them. Those within 0.3 eV can differ, since a flatter band nearby can outweigh that state.", "The empty d shell of Sr is projected on for the shares, and not for the counts.", "The empty d shell of Cs isn't projected on, so the other atoms' shares take in part of that weight.", "The d shell of Sr is wide enough to take in part of the neighbours' states, so its weight in the filled states can be too high.", "These states are calculated without spin–orbit coupling, which would split Bi 6p and Cs 5p.", "The remaining notes are on the crystal's structure and ground state.", "Without spin–orbit coupling, the gap in r²SCAN+rVV10 of a compound of Pb, Bi or Po can be far wider than the real one, as it is in PbTe and Bi₂Te₃.", "With spin–orbit coupling a gap in r²SCAN+rVV10 is usually too narrow, so it needn't be nearer the real one than the gap without."], "caution": "Some of these results are doubtful; see the notes after them.", "structure": {"cell": {"a": 5.572, "c": 8.637}, "sites": [["Cs", "1a", 0, 0, 0], ["Cs", "1b", 0.5, 0.5, 0.2515], ["Sr", "2c", 0.5, 0, 0.6469], ["Bi", "1a", 0, 0, 0.4314], ["As", "1b", 0.5, 0.5, 0.8159]], "relaxed_in": "r²SCAN+rVV10", "starting_structure": "a calculated one from the Open Quantum Materials Database"}, "values": {"filled_shells": {"Cs 5p": {"electrons_per_atom": 6.0, "centre_eV": -9.42, "lower_mark_eV": -9.8, "upper_mark_eV": -9.0}, "Bi 6s": {"electrons_per_atom": 1.8, "centre_eV": -9.03, "lower_mark_eV": -9.8, "upper_mark_eV": -8.8}, "Bi 6p": {"electrons_per_atom": 4.9, "centre_eV": -0.44, "lower_mark_eV": -1.3, "upper_mark_eV": -0.1}, "As 4s": {"electrons_per_atom": 1.8, "centre_eV": -8.62, "lower_mark_eV": -9.2, "upper_mark_eV": -8.5}, "As 4p": {"electrons_per_atom": 4.9, "centre_eV": -0.59, "lower_mark_eV": -1.3, "upper_mark_eV": -0.2}}, "shares_within_0.3_eV_of_the_valence_band_top_percent": {"Bi 6p": 52, "As 4p": 27, "Sr 4d": 15, "the rest": 6}, "shares_within_0.3_eV_of_the_conduction_band_bottom_percent": {"Bi 6s": 11, "As 4s": 10, "Sr 4d": 4, "Bi 6p": 3, "As 4p": 2, "the rest": 70}, "shares_of_the_highest_filled_state_percent": {"Bi 6p": 68, "As 4p": 19, "Sr 4d": 8, "the rest": 4}, "shares_of_the_lowest_empty_state_percent": {"Bi 6s": 12, "As 4s": 11, "As 4p": 1, "Sr 4d": 1, "the rest": 75}}, "ground_state": {"method": "r²SCAN+rVV10", "program": "our DFT code", "energy_above_hull_meV_per_atom": 19, "magnetic_order": "none"}, "notes_on_the_results": {"notes": ["The highest energy at which Cs 5p holds most of the states is −9.15 eV, with no empty range between that and the next filled states.", "The rest of the states lies in shells that aren't named, such as most elements' outer s, or in no orbital, as between the atoms. At the conduction-band bottom it is so large that the named shells are a poor description. Most metals' empty p shells aren't projected on, so their neighbours' counts and shares take in part of that weight."]}, "run_times": {"this_property": ["Our DFT code, r²SCAN+rVV10 single point with density of states, 2 runs (6 atoms, 75 k-points, 700-point k-mesh for the density of states): 20 to 22 s each on 16 vCPUs (Intel Xeon).", "Of these, the runs added for the analysis of the shells (methods run: r²SCAN+rVV10) used 5.3 vCPU-minutes.", "Of these, the runs added for the analysis of the band edges (methods run: r²SCAN+rVV10) used 5.9 vCPU-minutes.", "A calculation may also rest on runs that weren't added for it."]}}